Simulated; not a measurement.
{"formula": "VRuP", "space_group": "Pnma", "property": "Bader charges", "method": {"name": "r²SCAN, with Bader's analysis of the density", "program": "our DFT code", "known_error": "In our tests on over 100 crystals, our DFT code's and VASP's mean charges of an element differed by 0.01 e in the median, and by about 0.3 e at most, in perchlorates, where our DFT code's match a calculation with all the electrons."}, "notes": ["A Bader charge is not an oxidation state: in a salt it's usually smaller, and in an alloy it also counts how the atoms share the space.", "Our own script averages the atoms' charges, and gives any maximum of the density on a bond between two like atoms of a non-metal or metalloid to those atoms.", "Electrons between the atoms, as in an electride, count as an atom's unless the density has a maximum there.", "The remaining notes are on the crystal's structure and ground state.", "r²SCAN can give a metal moments that are too large, or that the real one lacks, and can choose the wrong order.", "r²SCAN's large moments on V made several metals' volumes over 5% too large in our tests."], "structure": {"cell": {"a": 6.041, "b": 3.812, "c": 6.903}, "sites": [["V", "4c", 0.0249, 0.25, 0.1741], ["Ru", "4c", 0.1539, 0.25, 0.5588], ["P", "4c", 0.2698, 0.25, 0.8759]], "relaxed_in": "r²SCAN", "starting_structure": "a calculated one, made by putting other elements into a structure from the Materials Project or the Crystallography Open Database and relaxing it with the learned potential PET-OMat"}, "values": {"mean_charges_e": {"V": 1.19, "Ru": -0.44, "P": -0.76}, "mean_basin_volumes_Å3": {"V": 10.0, "Ru": 15.3, "P": 14.4}}, "ground_state": {"method": "r²SCAN", "program": "our DFT code", "energy_above_hull_meV_per_atom": 0, "magnetic_order": "antiferromagnetic"}, "run_times": {"this_property": ["Our DFT code, r²SCAN single point with Bader charges (12 atoms, 540 k-points, spin-polarised): 52 s on 16 vCPUs (AMD EPYC)."]}}